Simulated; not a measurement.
{"formula": "YCuS2", "space_group": "Pnma", "property": "point defect", "of": {"defect": "Sm on Y's site"}, "method": {"name": "HSE06 supercell at one k-point, with the atoms held where r²SCAN left them after a search in PBEsol, and corrected for its size, with the 4f electrons of Sm held in the core, as many as Sm³⁺ has", "program": "VASP 6.6.1, with our DFT code for the band gap and the permittivities, and pydefect 0.10.1 for the correction", "known_error": "This sort of defect wasn't checked systematically, but donors' levels deeper than 0.1 eV were 0.3 eV from measured ones on average, and anion vacancies' 0.5 eV; any level at which the 4f shell of Sm gains or loses an electron is missing, and so is any charge that needs one."}, "notes": ["Charges from +2 to −4 were calculated, in a supercell of 64 atoms whose images lie 10.1 Å apart. There, at one mean-value k-point, away from Γ, VASP relaxed 24 defect structures with PBEsol, and then, with r²SCAN, the best at each charge that the defect held. A relaxation stops, often at its first step in the second functional, once it is predicted to gain under 4 meV more in the first or 8 meV in the second, and that gain is counted. One that runs out of steps may have up to 50 meV left. The size correction (after Kumagai and Oba) uses a static permittivity of 13.3 to 16.0 by axis.", "The 4f electrons of Sm are held in the core, so any band edge, level or trapping that they would bring is left out.", "An electron that might trap itself beside it wasn't sought. Only the nearest neighbours are listed, so longer bonds may be left out.", "The remaining notes are on the crystal's structure and ground state.", "r²SCAN puts Cu's and Ag's filled d levels too high, so such a compound's gap is typically 0.6 to 1.1 eV too narrow, and can close."], "caution": "Some of these results are doubtful; see the notes after them.", "structure": {"cell": {"a": 13.454, "b": 3.946, "c": 6.245}, "sites": [["Y", "4c", 0.1345, 0.25, 0.0023], ["Cu", "4c", 0.4565, 0.25, 0.1218], ["S", "4c", 0.2979, 0.25, 0.2562], ["S", "4c", 0.4612, 0.25, 0.7461]], "relaxed_in": "r²SCAN", "starting_structure": "a measured one from the Crystallography Open Database"}, "values": {"host_band_gap_eV": 2.67, "stable_charges": [0], "transition_levels": []}, "ground_state": {"method": "r²SCAN", "program": "our DFT code", "energy_above_hull_meV_per_atom": 0, "magnetic_order": "none"}, "notes_on_the_results": {"notes": ["VASP then ran HSE06 on two of the defect's structures and on the perfect cell, with the atoms held. Those are the states that were stable in r²SCAN or might become so, and the hybrid hasn't tested any other charge. The valence-band top is the perfect cell's highest level, moved by r²SCAN's step from its k-point to the true top, and the gap of 2.7 eV is HSE06's by our DFT code.", "The defect is neutral at every Fermi level, with no level found in the gap. No positive state was found to be stable in the gap. No negative state was found to be stable in the gap (though the crossing (0/−1) lies only 0.30 eV inside the conduction band).", "Counting from the valence-band top, the study from r²SCAN's energies, in the same gap, has no level in the gap.", "At a charge of 0, it has 6 S at 2.70 to 2.85 Å, where Y had 6 S at 2.66 to 2.81 Å.", "HSE06 often makes so wide a gap too narrow, by a few tenths of an eV or, in the widest, by over 2 eV, so levels may lie further from one edge or both than is given, and one just inside the true gap may be missed.", "Another form of this crystal is 1 meV per atom lower, so this one may be unstable to a distortion that this supercell can't hold."]}, "run_times": {"this_property": ["Our DFT code, r²SCAN single point (16 atoms, 30 k-points): 10 s on 4 vCPUs (AMD EPYC).", "Our DFT code, HSE06 single point with band energies (16 atoms, 30 k-points, bands at 4 k-points): 1.8 min on 16 vCPUs (AMD EPYC).", "Our DFT code, r²SCAN single point with band energies (16 atoms, 64 k-points, bands at 4 k-points): 16 s on 4 vCPUs (AMD EPYC).", "Our DFT code, r²SCAN DFPT Γ-point phonons, permittivity and Born charges with their ground state (16 atoms, 48 k-points, further k-points of its own for the field's response): 88 s on 16 vCPUs (AMD EPYC).", "pydefect, finite-size charge corrections, 29 runs: 2 to 3 s each on 4 vCPUs, summing to 70 s.", "Its runs, timed or not, include those on the perfect crystal, and the semilocal search for the defect's structures."]}}